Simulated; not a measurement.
{"formula": "RhPd5Au6", "space_group": "Immm", "property": "plasma frequency and Fermi velocity", "method": {"name": "r²SCAN", "program": "The DFT code and BoltzTraP2 26.3.1", "known_error": "In our tests on 28 metals, its plasma frequencies missed the measured ones by 13% in the median and were mostly too high, most of all in the magnets Fe and FeSn, at 1.7 and 2.6 times the measured."}, "notes": ["The sums over the Fermi surface are at 300 K, without spin–orbit coupling. The plasma frequency is Drude's, unscreened. All electrons are taken to have one mean free path λ, which isn't calculated. Correlations that make electrons heavier are left out.", "These are the figures of the magnetic order that is given, and can change much with that order.", "The remaining notes are on the crystal's structure and ground state.", "The magnetic orders were compared without spin–orbit coupling, which is strong on Rh, and can change which is lowest.", "r²SCAN can give a metal moments that are too large, or that the real one lacks, and can choose the wrong order."], "caution": "Some of these results are doubtful; see the notes after them.", "values": {"plasma_frequency_eV": 4.83, "rms_fermi_velocity_1e5_m_per_s": 4.46, "resistivity_times_mean_free_path_1e-16_ohm_m2": 13.4, "lowest_plasma_frequency_eV": 4.76, "highest_plasma_frequency_eV": 4.94, "resistivity_times_mean_free_path_along_best_axis_1e-16_ohm_m2": 12.8, "resistivity_times_mean_free_path_along_worst_axis_1e-16_ohm_m2": 13.7, "spin_polarisation_of_current_percent": 65}, "structure": {"cell": {"a": 4.023, "b": 7.936, "c": 12.092}, "sites": [["Rh", "2a", 0, 0, 0], ["Pd", "2d", 0.5, 0, 0.5], ["Pd", "4i", 0, 0, 0.333], ["Pd", "4j", 0.5, 0, 0.1645], ["Au", "4h", 0, 0.2497, 0.5], ["Au", "8l", 0, 0.2496, 0.1664]], "relaxed_in": "r²SCAN", "starting_structure": "a calculated one from the Alexandria database"}, "ground_state": {"method": "r²SCAN", "program": "dft", "energy_above_hull_meV_per_atom": 74, "magnetic_order": "ferromagnetic"}, "notes_on_the_results": {"notes": ["The plasma frequency is 4.94 eV along a, 4.80 along c and 4.76 along b, with a root mean square of 4.83.", "The resistivity times λ is 12.8 × 10⁻¹⁶ Ω m² along a, 13.7 along b and 13.7 along c, with a harmonic mean of 13.4.", "The mean plasma frequency is 4.39 eV for the majority spin and 2.02 eV for the minority spin, which add in squares. In these sums the two spins have 0.21 and 0.51 states per eV and atom, with root-mean-square velocities of 7.55 and 2.21 × 10⁵ m/s. With one relaxation time, the current's spin polarisation is 65%, in favour of the majority spin.", "A check of the slopes at some points suggests that the interpolation makes the plasma frequency about 4% too low."]}, "run_times": {"this_property": ["r²SCAN single point with band energies, 47 runs (12 atoms, 576 k-points, spin-polarised): from 36 s (bands at 318 k-points) to 2.5 min (bands at 394 k-points) on 16 vCPUs, summing to 61 min.", "BoltzTraP2, band interpolation and Boltzmann transport, 4 runs (12 atoms, 22 bands): from 23 s (76 irreducible k-points) to 38 s (1,272 irreducible k-points) on 4 vCPUs (Intel Xeon), summing to 2.0 min.", "BoltzTraP2, band interpolation and Boltzmann transport, 2 runs (12 atoms, 22 bands): 71 s (3,449 irreducible k-points) and 6.3 min (9,837 irreducible k-points) on 32 vCPUs (Intel Xeon).", "Together these used 20 vCPU-hours."]}}